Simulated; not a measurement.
{"subject": "A step of wet etching: the Si–O bond of Si(C₂H₅)(CH₃)₂–OSiH₃, attacked in water by F⁻, with 3 further water molecules", "context": "The cluster is a free molecule that stands for one site of a silylated oxide or low-k film, with no lattice to hold it. The etchant is met in ammonium fluoride and buffered HF. Clusters and etchants are crossed systematically, so this needn't be a workable etch, and one step's rate isn't a film's etch rate.", "cluster_smiles": "CC[Si:1](C)(C)[O:2][SiH3]", "etchant_smiles": "[F-:3]", "numbered_atoms": "1 is the centre, 2 leaves it, and 3 or an atom like it attacks. Protons on N, O, S and halogens are free to move, so the names are of the starting forms.", "total_charge": -1, "method": {"search": "A learned potential (OrbMol-v2), with a correction for the solvent that we fitted to DFT, searched at random for the complexes, intermediates and saddles, with protons passing directly or by way of the other molecules. It kept only paths on which the named etchant breaks the named bond, though a water may bind the centre too, and which leave the cluster's other bonds whole. So an attack by another of the molecules, on another bond or on a capping group may be faster. Most of that search ran on a quicker network that we taught to copy the potential, which then refined the lowest. All structures are closed shells, so no path by way of radicals, or of the solid's own electrons and holes, was searched.", "structures_and_vibrations": "B3LYP-D4 in PySCF, in a C-PCM continuum of water with SMD's radii (but at least 2 Å for metals), then converged the lowest candidates, followed each saddle downhill to both its ends by relaxations in short steps, and gave the vibrations, by differences of its forces. Its basis is def2-SVP on H to F, and def2-TZVP on heavier atoms without the main groups' f functions, with diffuse functions on N, chalcogens and halogens. Every structure, vibration and energy here is from DFT or beyond. ", "energies": "Final energies are single points by PySCF, in the def2-TZVPD basis with density fitting, in SMD's continuum of water at 25 °C, with SMD18's radii for Br and I and at least 2 Å for each metal. Elements past Kr have def2's scalar-relativistic core potentials, and there is no other relativity, no spin–orbit coupling and no counterpoise correction. The second continuum is C-PCM, with 1.2 times the van der Waals radii (1.32 Å for H, and at least 2.4 Å for metals) and no surface tensions. The values in a vacuum are on the same structures. There most ions with two or more negative charges don't bind their last electrons, which only the basis holds in. CCSD(T) is a composite estimate of its basis limit in a vacuum, with ωB97M-V's solvation energy added: Hartree–Fock in quadruple zeta, MP2's correlation extrapolated from triple and quadruple zeta (both by PySCF), and Psi4's DLPNO-CCSD(T) less its local MP2 in triple zeta, with its normal cut-offs, but for a tight one on pairs and looser ones on triples. The bases are jun-cc-pV(n+d)Z for H, B to F and Al to Cl, cc-pwCVnZ for the d block, and aug-cc-pwCVnZ less its highest diffuse shell for the heavier p block, with core potentials from Cu on. The d block's outer cores and the heavier p block's d shells are correlated, and other cores are frozen. On 14 small reactions of ours, the local approximation was 0.014 eV (0.6% of their mean size) from canonical CCSD(T) on average, and at most 0.04 eV (3%), and bound every complex a little too weakly.", "charges_and_bond_orders": "Charges, Wiberg's bond orders (both in intrinsic atomic orbitals) and frontier levels are ωB97M-V's in SMD. Atoms are numbered by their lines in that point's own structure, and angles are in degrees.", "free_energies": "A free energy adds to each method's energy the zero-point and thermal terms of a rigid rotor and harmonic oscillator, with Grimme's free-rotor entropy for soft modes, at 1 mol/L. Each state is the lowest arrangement that was found for it, with no symmetry number or entropy of conformers, so values are for one bond. Changes of conformer and of hydrogen bonds, the moves of protons away from an intermediate's centre or within the reactants' and products' complexes, and a metal's uptake of water are all taken to be fast.", "barriers_and_rates": "The barrier is the largest rise in free energy along the path, from the separate reactants, their complex, or any intermediate that is reached before that rise's top. B3LYP-D4, with estimated thermal terms, judges which minima off the path are so reached. But where such a minimum seemed deep enough to raise the barrier, and its way in lay within about 30 kJ/mol of that top, ωB97M-V at 25 °C settles it for all methods. Every method's barrier is along the path that is lowest by ωB97M-V, which needn't be its own lowest. Rates are Eyring's, with no tunnelling or recrossing. The continuum is that of pure water at 25 °C at every temperature, which is a rough stand-in for a hot or concentrated bath, and its own entropy is counted in the energy. Bringing molecules together costs a gas's entropy here, so a barrier from the separate reactants probably grows too fast with temperature, by roughly 15 kJ/mol in 100 K, and these rates give no reliable activation energy."}, "known_errors": "These calculations missed their check against measurements, in every method. On 31 measured rates of molecules in water, ωB97M-V's barriers are 13 kJ/mol (17%) off on average, which is over a hundredfold in rate. It orders 49 of 53 clearly different pairs of molecules' rates rightly, but its differences are about as far off as the measured ones are large. Against 19 etch rates of Si, Ge and their compounds, each taken as one site's barrier, it's 27 kJ/mol (30%) off, and orders only 16 of 21 clear pairs rightly, so it doesn't predict selectivities. Its 22 activation energies are 30 kJ/mol (51%) too low on average. No molecule tested an oxidation, fluoride's attack on Si, or any bond of Si or Ge but Si–O, and nothing tested HfO₂, ZrO₂, a low-k film or any III–V compound but AlN. For Si–O bonds, ωB97M-V's barriers are 13 kJ/mol (19%) too high on average for four methylsiloxanes with H₃O⁺ and OH⁻, but 30 (30%) too low against six etch rates of silica. In our own tests, three new searches in place of the one, with an earlier and less thorough way of following them up, moved 102 barriers by 4 kJ/mol (6%) on average, 13 of them by over 10, and by at most 26. Converging and vibrating the structures again in a triple-zeta basis on every atom moved 21 smaller cases' barriers by 1.2 kJ/mol (1.4%) on average, and by at most 4. The forces leave out the grid's response. Adding it, on a finer grid, moved 34 structures' free energies by 0.3 kJ/mol on average (0.4% of a typical barrier), and by at most 3.", "separate_reactants": {"about": "The zero of every level is the cluster alone at 1 mol/L, and the etchant together with its waters at 1 mol/L, each in the continuum.", "cluster": {"centre": "Si3", "centre's_charge": 1.58, "centre's_neighbours": [{"atoms": "Si3–O6", "group": "O(Si), which leaves", "length_ang": 1.673, "bond_order": 0.7, "charge": -1.01, "hydrogen_bonds_accepted": 0}, {"atoms": "Si3–C2", "group": "CH₂(C)", "length_ang": 1.872, "bond_order": 0.81, "charge": -0.71, "angle_from_the_leaving_atom": 108}, {"atoms": "Si3–C4", "group": "CH₃", "length_ang": 1.865, "bond_order": 0.83, "charge": -0.91, "angle_from_the_leaving_atom": 108}, {"atoms": "Si3–C5", "group": "CH₃", "length_ang": 1.863, "bond_order": 0.84, "charge": -0.91, "angle_from_the_leaving_atom": 106}], "highest_filled_eV": -9.858, "lowest_empty_eV": 1.042}, "etchant_with_its_waters": {"molecules": "F⁻ + 3 H₂O", "highest_filled_eV": -11.043, "imaginary_modes_counted_as_real_per_cm": ["44i"]}}, "mechanism": "associative: the centre takes a new group, and the bond breaks afterwards", "lowest_path_found": [{"point": "the reactants' complex", "molecules": "Si₂C₄H₁₄O + F⁻ + 3 H₂O", "free_energy_at_25_C_kJ_per_mol": {"ωB97M-V": 37.8, "PBE0-D3(BJ)": 38.2, "r²SCAN-D4": 34.8, "LC-ωPBE-D3(BJ)": 40.4, "ωB97M-V in C-PCM": 45.4}, "energy_without_thermal_terms_by_ωB97M-V_kJ_per_mol": -29.8, "centre": "Si3", "centre's_charge": 1.56, "centre's_neighbours": [{"atoms": "Si3–O6", "group": "O(Si), which leaves", "length_ang": 1.694, "bond_order": 0.67, "charge": -0.99, "hydrogen_bonds_accepted": 2}, {"atoms": "Si3–C2", "group": "CH₂(C)", "length_ang": 1.869, "bond_order": 0.82, "charge": -0.71, "angle_from_the_leaving_atom": 107}, {"atoms": "Si3–C4", "group": "CH₃", "length_ang": 1.862, "bond_order": 0.84, "charge": -0.9, "angle_from_the_leaving_atom": 108}, {"atoms": "Si3–C5", "group": "CH₃", "length_ang": 1.86, "bond_order": 0.85, "charge": -0.9, "angle_from_the_leaving_atom": 106}]}, {"point": "saddle 1", "what": "Between the two ends of its descents, Si3–F8 forms.", "unstable_mode_per_cm": "114i", "that_mode_mostly_changes": ["Si3–F8"], "free_energy_at_25_C_kJ_per_mol": {"ωB97M-V": 88.9, "PBE0-D3(BJ)": 99.1, "r²SCAN-D4": 91.1, "LC-ωPBE-D3(BJ)": 99.8, "ωB97M-V in C-PCM": 88.3}, "energy_without_thermal_terms_by_ωB97M-V_kJ_per_mol": 16.3, "centre": "Si3", "centre's_charge": 1.52, "centre's_neighbours": [{"atoms": "Si3–O6", "group": "O(Si), which leaves", "length_ang": 1.771, "bond_order": 0.55, "charge": -1.01, "hydrogen_bonds_accepted": 1}, {"atoms": "Si3–C2", "group": "CH₂(C)", "length_ang": 1.882, "bond_order": 0.82, "charge": -0.68, "angle_from_the_leaving_atom": 101}, {"atoms": "Si3–C4", "group": "CH₃", "length_ang": 1.878, "bond_order": 0.84, "charge": -0.87, "angle_from_the_leaving_atom": 96}, {"atoms": "Si3–C5", "group": "CH₃", "length_ang": 1.879, "bond_order": 0.84, "charge": -0.87, "angle_from_the_leaving_atom": 96}, {"atoms": "Si3–F8", "group": "F", "length_ang": 2.324, "bond_order": 0.17, "charge": -0.75, "hydrogen_bonds_accepted": 1, "angle_from_the_leaving_atom": 173}]}, {"point": "intermediate 1", "what": "an adduct", "molecules": "Si₂C₄H₁₄OF⁻ + 3 H₂O", "free_energy_at_25_C_kJ_per_mol": {"ωB97M-V": 76.6, "PBE0-D3(BJ)": 88.2, "r²SCAN-D4": 79.2, "LC-ωPBE-D3(BJ)": 89.5, "ωB97M-V in C-PCM": 75.0}, "energy_without_thermal_terms_by_ωB97M-V_kJ_per_mol": 4.0, "centre": "Si3", "centre's_charge": 1.53, "centre's_neighbours": [{"atoms": "Si3–O6", "group": "O(Si), which leaves", "length_ang": 1.862, "bond_order": 0.46, "charge": -1.02, "hydrogen_bonds_accepted": 1}, {"atoms": "Si3–C2", "group": "CH₂(C)", "length_ang": 1.893, "bond_order": 0.81, "charge": -0.67, "angle_from_the_leaving_atom": 95}, {"atoms": "Si3–C4", "group": "CH₃", "length_ang": 1.891, "bond_order": 0.83, "charge": -0.87, "angle_from_the_leaving_atom": 91}, {"atoms": "Si3–C5", "group": "CH₃", "length_ang": 1.893, "bond_order": 0.82, "charge": -0.88, "angle_from_the_leaving_atom": 90}, {"atoms": "Si3–F8", "group": "F", "length_ang": 1.934, "bond_order": 0.33, "charge": -0.68, "hydrogen_bonds_accepted": 1, "angle_from_the_leaving_atom": 174}]}, {"point": "saddle 2", "what": "Between the two ends of its descents, Si3–O6 breaks.", "unstable_mode_per_cm": "72i", "that_mode_mostly_changes": ["Si3–O6"], "free_energy_at_25_C_kJ_per_mol": {"ωB97M-V": 82.8, "PBE0-D3(BJ)": 91.4, "r²SCAN-D4": 82.4, "LC-ωPBE-D3(BJ)": 95.2, "ωB97M-V in C-PCM": 81.4}, "energy_without_thermal_terms_by_ωB97M-V_kJ_per_mol": 9.0, "centre": "Si3", "centre's_charge": 1.56, "centre's_neighbours": [{"atoms": "Si3–O6", "group": "O(Si), which leaves", "length_ang": 2.208, "bond_order": 0.25, "charge": -1.02, "hydrogen_bonds_accepted": 2}, {"atoms": "Si3–C2", "group": "CH₂(C)", "length_ang": 1.889, "bond_order": 0.81, "charge": -0.68, "angle_from_the_leaving_atom": 88}, {"atoms": "Si3–C4", "group": "CH₃", "length_ang": 1.879, "bond_order": 0.84, "charge": -0.88, "angle_from_the_leaving_atom": 86}, {"atoms": "Si3–C5", "group": "CH₃", "length_ang": 1.884, "bond_order": 0.83, "charge": -0.88, "angle_from_the_leaving_atom": 84}, {"atoms": "Si3–F8", "group": "F", "length_ang": 1.752, "bond_order": 0.47, "charge": -0.67, "hydrogen_bonds_accepted": 0, "angle_from_the_leaving_atom": 178}]}, {"point": "the products' complex", "molecules": "SiC₄H₁₁F + SiH₃O⁻ + 3 H₂O", "free_energy_at_25_C_kJ_per_mol": {"ωB97M-V": 54.4, "PBE0-D3(BJ)": 54.1, "r²SCAN-D4": 46.6, "LC-ωPBE-D3(BJ)": 62.7, "ωB97M-V in C-PCM": 59.9}, "energy_without_thermal_terms_by_ωB97M-V_kJ_per_mol": -3.2, "centre": "Si3", "centre's_charge": 1.63, "centre's_neighbours": [{"atoms": "Si3–O6", "group": "O(Si), which leaves", "length_ang": 4.846, "bond_order": 0, "charge": -1.05, "hydrogen_bonds_accepted": 3}, {"atoms": "Si3–C2", "group": "CH₂(C)", "length_ang": 1.862, "bond_order": 0.83, "charge": -0.71}, {"atoms": "Si3–C4", "group": "CH₃", "length_ang": 1.855, "bond_order": 0.85, "charge": -0.91}, {"atoms": "Si3–C5", "group": "CH₃", "length_ang": 1.855, "bond_order": 0.84, "charge": -0.91}, {"atoms": "Si3–F8", "group": "F", "length_ang": 1.669, "bond_order": 0.58, "charge": -0.57, "hydrogen_bonds_accepted": 2}], "imaginary_modes_counted_as_real_per_cm": ["13i"]}], "barrier": {"at_25_C_kJ_per_mol": {"ωB97M-V": 88.9, "PBE0-D3(BJ)": 99.1, "r²SCAN-D4": 91.1, "LC-ωPBE-D3(BJ)": 99.8, "ωB97M-V in C-PCM": 88.3}, "range_over_the_methods_kJ_per_mol": 11.5, "that_range_as_percent_of_ωB97M-V's_barrier": 13, "by_ωB97M-V_it_runs": "from the separate reactants to saddle 1", "its_parts_by_ωB97M-V_kJ_per_mol": {"energy_in_a_vacuum": -30.1, "the_continuum": 46.4, "zero_point_energy": 12.1, "thermal_enthalpy": -3.2, "minus_T_times_entropy": 63.7}, "the_same_rise_by_the_structures'_B3LYP-D4_kJ_per_mol": 102.0}, "rates": [{"celsius": 25, "barrier_by_ωB97M-V_kJ_per_mol": 88.9, "log10_of_the_rate_per_second_with_1_mol_per_L_of_etchant": {"ωB97M-V": -2.8, "PBE0-D3(BJ)": -4.6, "r²SCAN-D4": -3.2, "LC-ωPBE-D3(BJ)": -4.7, "ωB97M-V in C-PCM": -2.7}, "log10_of_the_dilute_rate_constant_from_the_separate_reactants_by_ωB97M-V_L_per_mol_s": -2.8}, {"celsius": 80, "barrier_by_ωB97M-V_kJ_per_mol": 100.2, "log10_of_the_rate_per_second_with_1_mol_per_L_of_etchant": {"ωB97M-V": -2.0, "PBE0-D3(BJ)": -3.5, "r²SCAN-D4": -2.3, "LC-ωPBE-D3(BJ)": -3.6, "ωB97M-V in C-PCM": -1.9}}], "another_path": {"mechanism": "direct: no adduct of the new group was found to lie on the path", "points": ["the reactants' complex", {"point": "saddle 3", "what": "Between the two ends of its descents, Si3–F8 forms and Si3–O6 breaks.", "unstable_mode_per_cm": "74i", "that_mode_mostly_changes": ["Si3–O6"], "free_energy_at_25_C_kJ_per_mol": {"ωB97M-V": 91.4, "PBE0-D3(BJ)": 99.9, "r²SCAN-D4": 91.8, "LC-ωPBE-D3(BJ)": 102.9, "ωB97M-V in C-PCM": 104.5}, "energy_without_thermal_terms_by_ωB97M-V_kJ_per_mol": 39.5, "centre": "Si3", "centre's_charge": 1.58, "centre's_neighbours": [{"atoms": "Si3–O6", "group": "O(Si), which leaves", "length_ang": 2.8, "bond_order": 0.09, "charge": -1.11, "hydrogen_bonds_accepted": 1}, {"atoms": "Si3–C2", "group": "CH₂(C)", "length_ang": 1.872, "bond_order": 0.84, "charge": -0.69, "angle_from_the_leaving_atom": 79}, {"atoms": "Si3–C4", "group": "CH₃", "length_ang": 1.866, "bond_order": 0.85, "charge": -0.9, "angle_from_the_leaving_atom": 81}, {"atoms": "Si3–C5", "group": "CH₃", "length_ang": 1.86, "bond_order": 0.86, "charge": -0.89, "angle_from_the_leaving_atom": 82}, {"atoms": "Si3–F8", "group": "F", "length_ang": 1.72, "bond_order": 0.51, "charge": -0.58, "hydrogen_bonds_accepted": 2, "angle_from_the_leaving_atom": 179}], "other_imaginary_modes_counted_as_real_per_cm": ["18i"]}, "the products' complex"], "barrier_at_25_C_kJ_per_mol": {"ωB97M-V": 91.4, "PBE0-D3(BJ)": 99.9, "r²SCAN-D4": 91.8, "LC-ωPBE-D3(BJ)": 102.9, "ωB97M-V in C-PCM": 104.5}}, "net_reaction": {"about": "That bond's reaction with the neutral reagent, between separate molecules in the continuum with no explicit water, each at 1 mol/L but for water, which is pure. Against eight measured equilibria, ωB97M-V's net reactions are 28 kJ/mol (109%) too favourable for the four in which HF replaces a borate's OH, and 6 (47%) off on average for the rest. Against the NBS tables (Wagman et al., J. Phys. Chem. Ref. Data 11, Suppl. 2, 1982), ωB97M-V in SMD hydrates a lone HF 14 kJ/mol (43%) too weakly, and a water 4 kJ/mol (16%) too strongly, which by itself makes the side with HF too high.", "smiles": "CC[Si](C)(C)O[SiH3] + F >> CC[Si](C)(C)F + O[SiH3]", "free_energy_at_25_C_kJ_per_mol": {"ωB97M-V": -35.5, "PBE0-D3(BJ)": -32.9, "r²SCAN-D4": -38.0, "LC-ωPBE-D3(BJ)": -31.9, "CCSD(T)": -32.9, "ωB97M-V in C-PCM": -32.2}, "energy_without_thermal_terms_by_ωB97M-V_kJ_per_mol": -29.7}, "starts_in_the_search": 10856, "series": ["Si(CH₃)₂R–OSiH₃, in which what changes is the group R on the centre", "Si(C₂H₅)(CH₃)₂–OSiH₃ with each etchant"], "structures_ang": {"the separate cluster": ["C -1.824 -1.480 0.449", "C -1.328 -0.058 0.755", "Si 0.481 0.246 0.380", "C 0.918 2.033 0.685", "C 1.589 -0.900 1.342", "O 0.741 -0.093 -1.238", "Si 0.178 0.217 -2.743", "H -1.691 -1.732 -0.616", "H -2.895 -1.600 0.682", "H -1.273 -2.235 1.033", "H -1.922 0.684 0.191", "H -1.488 0.182 1.823", "H 0.768 2.293 1.746", "H 1.971 2.233 0.429", "H 0.285 2.703 0.079", "H 1.465 -0.734 2.426", "H 1.354 -1.956 1.130", "H 2.649 -0.728 1.091", "H 0.632 -0.861 -3.654", "H -1.307 0.268 -2.753", "H 0.697 1.518 -3.236"], "the reactants' complex": ["C -2.424 1.171 1.171", "C -1.061 1.755 1.570", "Si 0.403 1.031 0.662", "C 2.010 1.641 1.376", "C 0.304 1.330 -1.171", "O 0.349 -0.649 0.872", "Si 0.411 -1.667 2.177", "F 0.011 -2.670 -2.874", "O 0.037 -0.553 -4.364", "O 1.932 -2.047 -1.207", "O -1.631 -1.844 -1.005", "H -2.476 0.090 1.383", "H -3.251 1.653 1.719", "H -2.622 1.301 0.094", "H -0.891 1.625 2.655", "H -1.044 2.847 1.396", "H 2.871 1.177 0.868", "H 2.091 2.735 1.257", "H 2.081 1.412 2.452", "H 1.149 0.855 -1.696", "H -0.633 0.935 -1.593", "H 0.341 2.413 -1.374", "H 1.798 -1.743 2.695", "H -0.029 -3.004 1.723", "H -0.485 -1.175 3.252", "H 0.111 0.179 -3.734", "H 0.027 -1.373 -3.792", "H 1.228 -2.310 -1.859", "H 1.449 -1.526 -0.542", "H -1.035 -2.180 -1.727", "H -1.022 -1.408 -0.383"], "saddle 1": ["C 2.805 -0.426 -1.603", "C 1.621 -1.285 -1.133", "Si 0.349 -0.341 -0.116", "C -1.138 -1.352 0.425", "C 0.972 1.173 0.806", "O -0.478 0.565 -1.393", "Si -0.860 0.330 -2.961", "F 1.298 -1.363 1.743", "O -0.134 -0.476 3.626", "O -2.134 1.352 2.876", "O -2.248 2.089 0.104", "H 3.384 -0.040 -0.749", "H 3.501 -0.996 -2.241", "H 2.468 0.447 -2.187", "H 1.099 -1.713 -2.010", "H 1.984 -2.146 -0.551", "H -1.792 -0.759 1.083", "H -0.854 -2.267 0.961", "H -1.732 -1.629 -0.462", "H 0.276 1.459 1.608", "H 1.058 2.027 0.116", "H 1.953 0.991 1.266", "H -1.442 -1.020 -3.197", "H 0.328 0.470 -3.844", "H -1.866 1.348 -3.361", "H -0.560 -1.245 4.030", "H -2.099 1.531 1.913", "H -1.643 1.574 -0.479", "H -1.419 0.699 3.055", "H 0.440 -0.852 2.876", "H -3.138 1.856 -0.200"], "intermediate 1": ["C 2.802 -0.400 -1.602", "C 1.632 -1.288 -1.153", "Si 0.420 -0.416 0.010", "C -1.171 -1.351 0.425", "C 0.990 1.198 0.815", "O -0.453 0.540 -1.328", "Si -0.846 0.273 -2.878", "F 1.225 -1.286 1.538", "O -0.154 -0.513 3.639", "O -2.129 1.381 2.868", "O -2.179 2.077 0.103", "H 3.417 -0.080 -0.744", "H 3.472 -0.919 -2.309", "H 2.447 0.516 -2.103", "H 1.080 -1.645 -2.042", "H 2.020 -2.196 -0.663", "H -1.852 -0.705 1.002", "H -0.991 -2.260 1.016", "H -1.703 -1.632 -0.498", "H 0.320 1.474 1.644", "H 1.001 2.036 0.102", "H 1.999 1.088 1.241", "H -1.392 -1.095 -3.112", "H 0.315 0.439 -3.798", "H -1.891 1.248 -3.298", "H -0.610 -1.297 3.978", "H -2.084 1.557 1.903", "H -1.566 1.526 -0.453", "H -1.431 0.715 3.052", "H 0.379 -0.842 2.867", "H -3.066 1.859 -0.220"], "saddle 2": ["C -2.547 0.933 -1.963", "C -1.927 0.867 -0.558", "Si -0.073 1.225 -0.520", "C 0.712 1.678 1.127", "C 1.016 0.791 -1.994", "O 0.252 -0.880 0.060", "Si -0.020 -2.187 -0.860", "F -0.279 2.898 -1.001", "O 2.747 -1.013 1.005", "O 1.652 -1.631 3.524", "O -0.912 -1.221 2.432", "H -2.357 1.905 -2.446", "H -3.641 0.789 -1.935", "H -2.133 0.155 -2.624", "H -2.157 -0.102 -0.092", "H -2.397 1.635 0.084", "H 1.770 1.949 0.967", "H 0.210 2.568 1.539", "H 0.680 0.880 1.879", "H 0.515 0.067 -2.658", "H 1.253 1.682 -2.597", "H 1.960 0.330 -1.666", "H 1.173 -2.578 -1.669", "H -1.144 -2.003 -1.823", "H -0.367 -3.373 -0.020", "H 3.122 -0.120 0.990", "H 1.825 -0.913 0.625", "H 2.142 -1.414 2.700", "H 0.714 -1.499 3.259", "H -1.281 -0.368 2.703", "H -0.506 -1.051 1.530"], "the products' complex": ["C 1.009 2.445 -2.100", "C 1.129 1.101 -2.836", "Si 0.568 -0.395 -1.878", "C 0.860 -1.981 -2.794", "C -1.162 -0.238 -1.227", "O -0.869 -0.144 2.743", "Si -2.451 0.019 2.490", "F 1.547 -0.468 -0.529", "O 0.535 -2.140 1.695", "O 0.898 1.492 1.625", "O 0.124 -0.342 5.181", "H 1.628 2.462 -1.188", "H 1.335 3.284 -2.736", "H -0.030 2.646 -1.793", "H 0.531 1.119 -3.767", "H 2.172 0.927 -3.157", "H 1.913 -2.074 -3.104", "H 0.599 -2.852 -2.171", "H 0.233 -2.011 -3.701", "H -1.873 -0.178 -2.068", "H -1.434 -1.110 -0.611", "H -1.280 0.669 -0.615", "H -2.792 1.243 1.698", "H -3.045 -1.134 1.742", "H -3.228 0.125 3.766", "H 1.000 -1.710 0.960", "H -0.021 -1.406 2.088", "H 0.214 0.893 2.045", "H 1.261 0.959 0.901", "H -0.260 -0.273 4.255", "H 0.887 -0.930 5.085"], "saddle 3": ["C -2.126 1.517 -0.044", "C -1.687 0.155 0.516", "Si 0.159 -0.155 0.487", "C 1.214 1.055 -0.464", "C 0.729 -1.924 0.576", "O -0.545 -0.912 -2.115", "Si 0.617 -1.034 -3.206", "F 0.566 0.325 2.087", "O -1.948 -3.009 -1.531", "O 3.194 1.076 2.730", "O -0.620 2.539 3.352", "H -3.215 1.661 0.048", "H -1.867 1.613 -1.110", "H -1.639 2.353 0.485", "H -2.188 -0.658 -0.029", "H -2.007 0.060 1.570", "H 2.192 0.610 -0.710", "H 0.734 1.369 -1.400", "H 1.395 1.952 0.150", "H 0.070 -2.498 1.249", "H 1.750 -1.961 0.991", "H 0.731 -2.407 -0.408", "H 0.938 0.259 -3.899", "H 1.931 -1.508 -2.653", "H 0.299 -1.999 -4.314", "H -1.380 -2.191 -1.750", "H -1.605 -3.324 -0.683", "H 3.476 1.567 1.944", "H 2.277 0.811 2.527", "H -0.216 1.765 2.916", "H -1.231 2.891 2.688"]}, "run_times": ["search by a learned potential (OrbMol-v2) plus a model of solvation (31 atoms): 790 s on 32 vCPUs (AMD EPYC).", "convergence of saddles, with the descents to their ends, by B3LYP-D4 in C-PCM water, in PySCF, 3 runs (31 atoms): 698 to 1,108 s each on 8 vCPUs (AMD EPYC, Intel Xeon).", "relaxation of the lowest candidates by B3LYP-D4 in C-PCM water, in PySCF, 3 runs (31 atoms): 554 to 722 s each on 8 vCPUs (AMD EPYC).", "vibrations by B3LYP-D4 in C-PCM water, in PySCF, 6 runs (31 atoms): 504 to 690 s each on 32 vCPUs (AMD EPYC).", "search by a learned potential (OrbMol-v2) plus a model of solvation, 3 runs (10 to 21 atoms): 18 to 370 s each on 16 vCPUs (AMD EPYC, Intel Xeon).", "relaxation of the lowest candidates by B3LYP-D4 in C-PCM water, in PySCF, 5 runs (2 to 21 atoms): 12 to 348 s each on 4 vCPUs (AMD EPYC, Intel Xeon).", "vibrations by B3LYP-D4 in C-PCM water, in PySCF, 2 runs (17 to 21 atoms): 133 to 337 s each on 16 vCPUs (AMD EPYC).", "vibrations by B3LYP-D4 in C-PCM water, in PySCF, 3 runs (2 to 10 atoms): 7 to 75 s each on 4 vCPUs (AMD EPYC, Intel Xeon).", "search by a learned potential (OrbMol-v2) plus a model of solvation, 2 runs (2 to 6 atoms): 11 to 18 s each on 4 vCPUs (AMD EPYC).", "def2-TZVPD single points in PySCF, in four functionals in SMD water, and in ωB97M-V also in C-PCM and a vacuum, 11 runs (2 to 31 atoms): 11 to 1,674 s each on 4 vCPUs (AMD EPYC, Intel Xeon)."]}